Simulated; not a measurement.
{"formula": "YCu2Zn2", "space_group": "P4/nmm", "property": "optical response and colour of a metal", "method": {"name": "r²SCAN", "program": "dft", "known_error": "In our tests on 21 metals, its reflectance near 633 nm missed the measured one by 4 percentage points in the median, but by 19 to 28 in copper, TiN and AuAl₂, and in an earlier test by 38 in VN."}, "notes": ["The spectrum is that of independent particles, without local fields or spin–orbit coupling. The free electrons' damping isn't calculated, but taken as 0.1 eV. The transitions between bands are smeared by 0.1 eV, and their lifetimes, which would smooth peaks and dips, are left out.", "A reflectance is a flat surface's at normal incidence, and the colour is that of its mirror reflection in daylight. They and ε are means over polarisations. The film is free-standing and has that mean ε, and the sunlight is AM1.5G. The sphere is far smaller than the wavelength, and a value for a range is a mean over photon energy.", "r²SCAN puts the filled d bands of Cu too high, so any transitions from them begin too low, in a true metal by some tenths of an eV.", "The lowest plasmon is taken as the first energy at which ε₁ rises through zero with an ε₂ under 2, or under 5 if that zero is sharp. The strongest peak of energy loss can lie far higher. Over 8 eV ε₁ often grazes zero, so the plasmon can be many eV wide, and another zero could have counted. Its energy hasn't been tested against measurement."], "structure": {"origin_choice": 2, "cell": {"a": 3.933, "c": 10.746}, "sites": [["Y", "2c", 0.25, 0.25, 0.2524], ["Cu", "2a", 0.75, 0.25, 0], ["Cu", "2c", 0.25, 0.25, 0.6413], ["Zn", "2b", 0.75, 0.25, 0.5], ["Zn", "2c", 0.25, 0.25, 0.866]], "relaxed_in": "r²SCAN", "starting_structure": "a calculated one from the Alexandria database"}, "values": {"unscreened_plasma_energy_of_free_electrons_eV": 6.07, "least_unscreened_plasma_energy_over_polarisations_eV": 4.99, "polarisation_of_plasmon_and_onset": "across c", "lowest_plasmon_eV": 13.03, "interband_onset_eV": null, "reflectance_percent": {"450 nm": 44, "550 nm": 74, "633 nm": 81, "650 nm": 81}, "permittivity_at_633_nm": {"ε1": -14, "ε2": 7.1}, "interband_ε2": {"0.5 eV": 107, "0.75 eV": 46, "1 eV": 36, "1.25 eV": 18, "1.5 eV": 11, "2 eV": 6.4, "3 eV": 5.8, "5 eV": 6.5}, "plasmonic_quality_−ε1/ε2_at_633_nm": 2.0, "colour_CIELAB": {"L*": 89, "a*": -4, "b*": 24, "C*": 24}, "sunlight_absorbed_by_an_opaque_piece_percent": 23, "daylight_through_a_10_nm_film_percent": 47, "width_of_hyperbolic_range_eV": 0.0, "absorption_of_a_small_sphere_in_water_um2_per_um3": {"400 to 700 nm": 32, "700 to 1350 nm": 2.2}, "mean_interband_ε2_from_800_to_2500_nm": 37}, "ground_state": {"method": "r²SCAN", "program": "dft", "energy_above_hull_meV_per_atom": 67, "magnetic_order": "none"}, "notes_on_the_results": {"notes": ["The free electrons' plasma energy is 6.07 eV (6.5 across c and 5.0 along c). The plasmon is given for light polarised across c, where the crystal conducts best. With the transitions between bands, the lowest plasmon lies at 13.03 eV, where that polarisation's ε₁ rises through zero and ε₂, with the free electrons' part, is 0.75. By axis, the lowest plasmons are: none under 8 eV across c and 2.75 eV along c.", "Up to 8 eV, the mean ε₂ of the transitions between bands has a local peak of 8.6 at 4.3 eV. For light polarised across c, the ε₂ of the transitions between bands is already over 1 at 0.3 eV, the lowest energy that is looked at, so no onset is given. A clear window, in which it stays under 1 just above the plasmon, is looked for only where the plasmon lies under 5 eV.", "At 633 nm, depending on the polarisation, it reflects 79% across c and 83% along c, a contrast of 3 points by the unrounded values.", "Between 0.5 and 5 eV, a small sphere of it in water absorbs with its most prominent peak at 2.55 eV, where its cross-section for each volume is 56 μm² per μm³ and ε is −2.7 + 2.8i for the polarisation that absorbs most. By 5 eV that cross-section has risen further, to 81. The sphere's plasmon needs ε₁ near −3.5 and a small ε₂.", "From 2.75 eV to 4.33 eV, ε₁ is negative for one polarisation and positive for another. But to count as hyperbolic it has to be larger in size than ε₂ in both, and no such range is 0.05 eV wide. Within that stretch it comes nearest at 2.89 eV, where ε is −3.6 + 6.4i across c and 2.0 + 3.6i along c."]}, "run_times": {"this_property": ["r²SCAN single point with independent-particle optics (10 atoms, 384 k-points, 192-point k-mesh for the optics, 138 bands, k·p interpolation between the k-points): 1.9 min on 4 vCPUs (Intel Xeon)."]}}